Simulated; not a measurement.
{"formula": "Ba2ZnOsO6", "space_group": "Fm-3m", "property": "vacancy", "of": {"defect": "Zn vacancy", "charge": 0}, "method": {"name": "r²SCAN supercell, relaxed in a fixed cell", "program": "dft", "known_error": "In 25 pure metals the vacancy's energy was 0.3 eV from the measured one on average and up to 1.1 eV off; no alloy or metallic compound was checked, and of magnetic compounds only two oxides, whose O vacancies were 0.3 and 0.9 eV too high."}, "notes": ["It is in a ferromagnetic supercell of 60 atoms that repeats every 9.9 Å.", "In the compound the chemical potential of Zn is at most its element's, and wherever it is lower, the vacancy costs less by as much.", "The values leave out spin–orbit coupling.", "The remaining notes are on the crystal's structure and ground state.", "Without a U, r²SCAN can turn an insulating oxide or halide with moments into a metal.", "The magnetic orders were compared without spin–orbit coupling, which is strong on Os, and can change which is lowest.", "r²SCAN can give a metal moments that are too large, or that the real one lacks, and can choose the wrong order."], "caution": "The crystal's structure or ground state is in some doubt; see the notes after the results.", "values": {"formation_energy_with_its_atom_put_in_its_element_eV": 2.45, "the_same_with_no_atom_moved_eV": 3.63, "element_as": "hcp Zn (space group P6_3/mmc)", "change_of_net_moment_muB": -2.0}, "structure": {"cell": {"a": 8.092}, "sites": [["Ba", "8c", 0.25, 0.25, 0.25], ["Zn", "4a", 0, 0, 0], ["Os", "4b", 0.5, 0.5, 0.5], ["O", "24e", 0.2613, 0, 0]], "relaxed_in": "r²SCAN", "starting_structure": "a calculated one from the Open Quantum Materials Database"}, "ground_state": {"method": "r²SCAN", "program": "dft", "energy_above_hull_meV_per_atom": 0, "magnetic_order": "ferromagnetic"}, "notes_on_the_results": {"notes": ["Relaxing moves the nearest atoms: 6 O by 0.13 Å outwards.", "A learned potential (PET-OMat) gave DFT its first guess, and found no other low minimum by pushing the atoms around this vacancy.", "The remaining notes are on the crystal's structure and ground state.", "The Os ions lie on a symmetry axis and, by a rough count from the net moment, may have their d level partly filled. Uniform strains that split it led to no clearly lower state, but no run started from a Jahn–Teller distortion that alternates from ion to ion. So r²SCAN could have missed a gap that needs such a distortion, or an order of the orbitals or charges."]}, "run_times": {"this_property": ["The learned potential PET-OMat, relaxations of a supercell with a vacancy (59 atoms, 1 defect position): 43 s on 16 vCPUs (AMD EPYC).", "r²SCAN relaxation in a fixed cell, 3 runs (3×3×3 k-mesh, spin-polarised, 5 steps): from 52 s (60 atoms) to 84 s (59 atoms) on 16 vCPUs (Intel Xeon), summing to 3.2 min.", "r²SCAN single point, 2 runs (10 atoms, spin-polarised): 23 s (162 k-points) and 2.7 min (1,152 k-points) on 4 vCPUs (Intel Xeon 6975P-C).", "r²SCAN single point, 2 runs (59 atoms, spin-polarised): 43 s (3×3×3 k-mesh) and 5.2 min (192 k-points) on 16 vCPUs (Intel Xeon).", "Together these used 2.8 vCPU-hours.", "Its runs, timed or not, include those on the perfect crystal, but not any shared ones behind its element's energy."]}}